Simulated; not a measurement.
{"subject": "A step of wet etching: the Si–O bond of Si(OH)₂F–OSiH₃, attacked in water by H₂PO₄⁻, with 3 further water molecules", "context": "The cluster is a free molecule that stands for one site of SiO₂, with no lattice to hold it. The etchant is met in hot phosphoric acid. Clusters and etchants are crossed systematically, so this needn't be a workable etch, and one step's rate isn't a film's etch rate.", "cluster_smiles": "O[Si:1](O)(F)[O:2][SiH3]", "etchant_smiles": "[O-:3]P(O)(O)=O", "numbered_atoms": "1 is the centre, 2 leaves it, and 3 or an atom like it attacks. Protons on N, O, S and halogens are free to move, so the names are of the starting forms.", "total_charge": -1, "method": {"search": "A learned potential (OrbMol-v2), with a correction for the solvent that we fitted to DFT, searched at random for the complexes, intermediates and saddles, with protons passing directly or by way of the other molecules. It kept only paths on which the named etchant breaks the named bond, though a water may bind the centre too, and which leave the cluster's other bonds whole. So an attack by another of the molecules, on another bond or on a capping group may be faster. Most of that search ran on a quicker network that we taught to copy the potential, which then refined the lowest. All structures are closed shells, so no path by way of radicals, or of the solid's own electrons and holes, was searched.", "structures_and_vibrations": "B3LYP-D4 in PySCF, in a C-PCM continuum of water with SMD's radii (but at least 2 Å for metals), then converged the lowest candidates, followed each saddle downhill to both its ends by relaxations in short steps, and gave the vibrations, by differences of its forces. Its basis is def2-SVP on H to F, and def2-TZVP on heavier atoms without the main groups' f functions, with diffuse functions on N, chalcogens and halogens. Every structure, vibration and energy here is from DFT or beyond. ", "energies": "Final energies are single points by PySCF, in the def2-TZVPD basis with density fitting, in SMD's continuum of water at 25 °C, with SMD18's radii for Br and I and at least 2 Å for each metal. Elements past Kr have def2's scalar-relativistic core potentials, and there is no other relativity, no spin–orbit coupling and no counterpoise correction. The second continuum is C-PCM, with 1.2 times the van der Waals radii (1.32 Å for H, and at least 2.4 Å for metals) and no surface tensions. The values in a vacuum are on the same structures. There most ions with two or more negative charges don't bind their last electrons, which only the basis holds in. CCSD(T) is a composite estimate of its basis limit in a vacuum, with ωB97M-V's solvation energy added: Hartree–Fock in quadruple zeta, MP2's correlation extrapolated from triple and quadruple zeta (both by PySCF), and Psi4's DLPNO-CCSD(T) less its local MP2 in triple zeta, with its normal cut-offs, but for a tight one on pairs and looser ones on triples. The bases are jun-cc-pV(n+d)Z for H, B to F and Al to Cl, cc-pwCVnZ for the d block, and aug-cc-pwCVnZ less its highest diffuse shell for the heavier p block, with core potentials from Cu on. The d block's outer cores and the heavier p block's d shells are correlated, and other cores are frozen. On 14 small reactions of ours, the local approximation was 0.014 eV (0.6% of their mean size) from canonical CCSD(T) on average, and at most 0.04 eV (3%), and bound every complex a little too weakly.", "charges_and_bond_orders": "Charges, Wiberg's bond orders (both in intrinsic atomic orbitals) and frontier levels are ωB97M-V's in SMD. Atoms are numbered by their lines in that point's own structure, and angles are in degrees.", "free_energies": "A free energy adds to each method's energy the zero-point and thermal terms of a rigid rotor and harmonic oscillator, with Grimme's free-rotor entropy for soft modes, at 1 mol/L. Each state is the lowest arrangement that was found for it, with no symmetry number or entropy of conformers, so values are for one bond. Changes of conformer and of hydrogen bonds, the moves of protons away from an intermediate's centre or within the reactants' and products' complexes, and a metal's uptake of water are all taken to be fast.", "barriers_and_rates": "The barrier is the largest rise in free energy along the path, from the separate reactants, their complex, or any intermediate that is reached before that rise's top. B3LYP-D4, with estimated thermal terms, judges which minima off the path are so reached. But where such a minimum seemed deep enough to raise the barrier, and its way in lay within about 30 kJ/mol of that top, ωB97M-V at 25 °C settles it for all methods. Every method's barrier is along the path that is lowest by ωB97M-V, which needn't be its own lowest. Rates are Eyring's, with no tunnelling or recrossing. The continuum is that of pure water at 25 °C at every temperature, which is a rough stand-in for a hot or concentrated bath, and its own entropy is counted in the energy. Bringing molecules together costs a gas's entropy here, so a barrier from the separate reactants probably grows too fast with temperature, by roughly 15 kJ/mol in 100 K, and these rates give no reliable activation energy."}, "known_errors": "These calculations missed their check against measurements, in every method. On 31 measured rates of molecules in water, ωB97M-V's barriers are 13 kJ/mol (17%) off on average, which is over a hundredfold in rate. It orders 49 of 53 clearly different pairs of molecules' rates rightly, but its differences are about as far off as the measured ones are large. Against 19 etch rates of Si, Ge and their compounds, each taken as one site's barrier, it's 27 kJ/mol (30%) off, and orders only 16 of 21 clear pairs rightly, so it doesn't predict selectivities. Its 22 activation energies are 30 kJ/mol (51%) too low on average. No molecule tested an oxidation, fluoride's attack on Si, or any bond of Si or Ge but Si–O, and nothing tested HfO₂, ZrO₂, a low-k film or any III–V compound but AlN. For Si–O bonds, ωB97M-V's barriers are 13 kJ/mol (19%) too high on average for four methylsiloxanes with H₃O⁺ and OH⁻, but 30 (30%) too low against six etch rates of silica. In our own tests, three new searches in place of the one, with an earlier and less thorough way of following them up, moved 102 barriers by 4 kJ/mol (6%) on average, 13 of them by over 10, and by at most 26. Converging and vibrating the structures again in a triple-zeta basis on every atom moved 21 smaller cases' barriers by 1.2 kJ/mol (1.4%) on average, and by at most 4. The forces leave out the grid's response. Adding it, on a finer grid, moved 34 structures' free energies by 0.3 kJ/mol on average (0.4% of a typical barrier), and by at most 3.", "separate_reactants": {"about": "The zero of every level is the cluster alone at 1 mol/L, and the etchant together with its waters at 1 mol/L, each in the continuum.", "cluster": {"centre": "Si2", "centre's_charge": 2.03, "centre's_neighbours": [{"atoms": "Si2–O5", "group": "O(Si), which leaves", "length_ang": 1.601, "bond_order": 0.75, "charge": -1.02, "hydrogen_bonds_accepted": 0}, {"atoms": "Si2–O1", "group": "OH", "length_ang": 1.622, "bond_order": 0.77, "charge": -0.91, "hydrogen_bonds_accepted": 0, "angle_from_the_leaving_atom": 113}, {"atoms": "Si2–O3", "group": "OH", "length_ang": 1.62, "bond_order": 0.77, "charge": -0.91, "hydrogen_bonds_accepted": 0, "angle_from_the_leaving_atom": 109}, {"atoms": "Si2–F4", "group": "F", "length_ang": 1.611, "bond_order": 0.62, "charge": -0.59, "hydrogen_bonds_accepted": 0, "angle_from_the_leaving_atom": 107}], "highest_filled_eV": -11.373, "lowest_empty_eV": 0.613, "imaginary_modes_counted_as_real_per_cm": ["38i"]}, "etchant_with_its_waters": {"molecules": "H₂PO₄⁻ + 3 H₂O", "highest_filled_eV": -10.132}}, "mechanism": "associative: the centre takes a new group, and the bond breaks afterwards", "lowest_path_found": [{"point": "the reactants' complex", "molecules": "Si₂H₅O₃F + H₂PO₄⁻ + 3 H₂O", "free_energy_at_25_C_kJ_per_mol": {"ωB97M-V": 3.3, "PBE0-D3(BJ)": -1.9, "r²SCAN-D4": -3.2, "LC-ωPBE-D3(BJ)": 2.9, "ωB97M-V in C-PCM": 0.7}, "energy_without_thermal_terms_by_ωB97M-V_kJ_per_mol": -59.2, "centre": "Si2", "centre's_charge": 1.99, "centre's_neighbours": [{"atoms": "Si2–O5", "group": "O(Si), which leaves", "length_ang": 1.619, "bond_order": 0.72, "charge": -1.02, "hydrogen_bonds_accepted": 0}, {"atoms": "Si2–O1", "group": "OH", "length_ang": 1.615, "bond_order": 0.8, "charge": -0.95, "hydrogen_bonds_accepted": 0, "angle_from_the_leaving_atom": 112}, {"atoms": "Si2–O3", "group": "OH", "length_ang": 1.619, "bond_order": 0.79, "charge": -0.94, "hydrogen_bonds_accepted": 0, "angle_from_the_leaving_atom": 111}, {"atoms": "Si2–F4", "group": "F", "length_ang": 1.61, "bond_order": 0.62, "charge": -0.59, "hydrogen_bonds_accepted": 0, "angle_from_the_leaving_atom": 107}]}, {"point": "saddle 1", "what": "Between the two ends of its descents, Si2–O7 forms.", "unstable_mode_per_cm": "140i", "that_mode_mostly_changes": ["Si2–O7"], "free_energy_at_25_C_kJ_per_mol": {"ωB97M-V": 14.6, "PBE0-D3(BJ)": 16.9, "r²SCAN-D4": 11.9, "LC-ωPBE-D3(BJ)": 15.5, "ωB97M-V in C-PCM": 8.7}, "energy_without_thermal_terms_by_ωB97M-V_kJ_per_mol": -52.4, "centre": "Si2", "centre's_charge": 1.95, "centre's_neighbours": [{"atoms": "Si2–O5", "group": "O(Si), which leaves", "length_ang": 1.63, "bond_order": 0.72, "charge": -1.02, "hydrogen_bonds_accepted": 0}, {"atoms": "Si2–O1", "group": "OH", "length_ang": 1.658, "bond_order": 0.7, "charge": -0.88, "hydrogen_bonds_accepted": 1, "angle_from_the_leaving_atom": 117}, {"atoms": "Si2–O3", "group": "OH", "length_ang": 1.627, "bond_order": 0.79, "charge": -0.93, "hydrogen_bonds_accepted": 0, "angle_from_the_leaving_atom": 118}, {"atoms": "Si2–F4", "group": "F", "length_ang": 1.648, "bond_order": 0.56, "charge": -0.62, "hydrogen_bonds_accepted": 0, "angle_from_the_leaving_atom": 99}, {"atoms": "Si2–O7", "group": "O(P)", "length_ang": 2.321, "bond_order": 0.19, "charge": -1.01, "hydrogen_bonds_accepted": 1, "angle_from_the_leaving_atom": 81}]}, {"point": "intermediate 1", "what": "an adduct", "molecules": "Si₂H₇PO₇F⁻ + 3 H₂O", "free_energy_at_25_C_kJ_per_mol": {"ωB97M-V": 5.7, "PBE0-D3(BJ)": 7.3, "r²SCAN-D4": 2.2, "LC-ωPBE-D3(BJ)": 3.5, "ωB97M-V in C-PCM": 2.2}, "energy_without_thermal_terms_by_ωB97M-V_kJ_per_mol": -63.5, "centre": "Si2", "centre's_charge": 1.91, "centre's_neighbours": [{"atoms": "Si2–O5", "group": "O(Si), which leaves", "length_ang": 1.66, "bond_order": 0.67, "charge": -1.03, "hydrogen_bonds_accepted": 0}, {"atoms": "Si2–O1", "group": "OH", "length_ang": 1.683, "bond_order": 0.67, "charge": -0.88, "hydrogen_bonds_accepted": 1, "angle_from_the_leaving_atom": 118}, {"atoms": "Si2–O3", "group": "OH", "length_ang": 1.655, "bond_order": 0.75, "charge": -0.93, "hydrogen_bonds_accepted": 0, "angle_from_the_leaving_atom": 119}, {"atoms": "Si2–F4", "group": "F", "length_ang": 1.702, "bond_order": 0.5, "charge": -0.65, "hydrogen_bonds_accepted": 0, "angle_from_the_leaving_atom": 92}, {"atoms": "Si2–O7", "group": "O(P)", "length_ang": 1.885, "bond_order": 0.41, "charge": -0.98, "hydrogen_bonds_accepted": 1, "angle_from_the_leaving_atom": 89}]}, {"point": "saddle 2", "what": "Between the two ends of its descents, H20 moves from O7 to O5.", "unstable_mode_per_cm": "474i", "that_mode_mostly_changes": ["O7–H20", "O5–H20"], "free_energy_at_25_C_kJ_per_mol": {"ωB97M-V": 38.3, "PBE0-D3(BJ)": 35.7, "r²SCAN-D4": 29.4, "LC-ωPBE-D3(BJ)": 35.3, "ωB97M-V in C-PCM": 32.1}, "energy_without_thermal_terms_by_ωB97M-V_kJ_per_mol": -27.5, "note": "By ωB97M-V, with the thermal terms, it lies under a neighbouring minimum, and so is no barrier from that side.", "centre": "Si2", "centre's_charge": 1.92, "centre's_neighbours": [{"atoms": "Si2–O5", "group": "OH(Si), which leaves", "length_ang": 1.882, "bond_order": 0.4, "charge": -0.91, "hydrogen_bonds_accepted": 0}, {"atoms": "Si2–O1", "group": "OH", "length_ang": 1.663, "bond_order": 0.72, "charge": -0.9, "hydrogen_bonds_accepted": 0, "angle_from_the_leaving_atom": 86}, {"atoms": "Si2–O3", "group": "OH", "length_ang": 1.657, "bond_order": 0.73, "charge": -0.91, "hydrogen_bonds_accepted": 1, "angle_from_the_leaving_atom": 91}, {"atoms": "Si2–F4", "group": "F", "length_ang": 1.688, "bond_order": 0.52, "charge": -0.64, "hydrogen_bonds_accepted": 0, "angle_from_the_leaving_atom": 177}, {"atoms": "Si2–O11", "group": "O(P)", "length_ang": 1.689, "bond_order": 0.62, "charge": -0.99, "hydrogen_bonds_accepted": 0, "angle_from_the_leaving_atom": 88}], "other_changing_bonds": [{"atoms": "O5–H20", "length_ang": 1.153, "bond_order": 0.46}, {"atoms": "O7–H20", "length_ang": 1.26, "bond_order": 0.36}]}, {"point": "intermediate 2", "what": "an adduct", "molecules": "Si₂H₇PO₇F⁻ + 3 H₂O", "free_energy_at_25_C_kJ_per_mol": {"ωB97M-V": 42.6, "PBE0-D3(BJ)": 42.0, "r²SCAN-D4": 37.1, "LC-ωPBE-D3(BJ)": 41.2, "ωB97M-V in C-PCM": 37.3}, "energy_without_thermal_terms_by_ωB97M-V_kJ_per_mol": -28.8, "centre": "Si2", "centre's_charge": 1.93, "centre's_neighbours": [{"atoms": "Si2–O5", "group": "OH(Si), which leaves", "length_ang": 1.962, "bond_order": 0.34, "charge": -0.86, "hydrogen_bonds_accepted": 0}, {"atoms": "Si2–O1", "group": "OH", "length_ang": 1.657, "bond_order": 0.73, "charge": -0.9, "hydrogen_bonds_accepted": 0, "angle_from_the_leaving_atom": 83}, {"atoms": "Si2–O3", "group": "OH", "length_ang": 1.649, "bond_order": 0.74, "charge": -0.91, "hydrogen_bonds_accepted": 1, "angle_from_the_leaving_atom": 89}, {"atoms": "Si2–F4", "group": "F", "length_ang": 1.676, "bond_order": 0.53, "charge": -0.64, "hydrogen_bonds_accepted": 0, "angle_from_the_leaving_atom": 177}, {"atoms": "Si2–O11", "group": "O(P)", "length_ang": 1.672, "bond_order": 0.65, "charge": -0.99, "hydrogen_bonds_accepted": 0, "angle_from_the_leaving_atom": 87}]}, {"point": "saddle 3", "what": "Between the two ends of its descents, Si2–O5 breaks.", "unstable_mode_per_cm": "135i", "that_mode_mostly_changes": ["Si2–O5"], "free_energy_at_25_C_kJ_per_mol": {"ωB97M-V": 44.4, "PBE0-D3(BJ)": 45.7, "r²SCAN-D4": 40.9, "LC-ωPBE-D3(BJ)": 46.3, "ωB97M-V in C-PCM": 40.4}, "energy_without_thermal_terms_by_ωB97M-V_kJ_per_mol": -23.9, "centre": "Si2", "centre's_charge": 1.95, "centre's_neighbours": [{"atoms": "Si2–O5", "group": "OH(Si), which leaves", "length_ang": 2.281, "bond_order": 0.19, "charge": -0.88, "hydrogen_bonds_accepted": 0}, {"atoms": "Si2–O1", "group": "OH", "length_ang": 1.64, "bond_order": 0.75, "charge": -0.89, "hydrogen_bonds_accepted": 0, "angle_from_the_leaving_atom": 79}, {"atoms": "Si2–O3", "group": "OH", "length_ang": 1.629, "bond_order": 0.77, "charge": -0.9, "hydrogen_bonds_accepted": 1, "angle_from_the_leaving_atom": 84}, {"atoms": "Si2–F4", "group": "F", "length_ang": 1.644, "bond_order": 0.57, "charge": -0.62, "hydrogen_bonds_accepted": 0, "angle_from_the_leaving_atom": 178}, {"atoms": "Si2–O11", "group": "O(P)", "length_ang": 1.647, "bond_order": 0.68, "charge": -0.99, "hydrogen_bonds_accepted": 0, "angle_from_the_leaving_atom": 83}]}, {"point": "the products' complex", "molecules": "SiH₃PO₆F⁻ + SiH₄O + 3 H₂O", "free_energy_at_25_C_kJ_per_mol": {"ωB97M-V": 14.0, "PBE0-D3(BJ)": 4.8, "r²SCAN-D4": 3.3, "LC-ωPBE-D3(BJ)": 12.8, "ωB97M-V in C-PCM": 10.9}, "energy_without_thermal_terms_by_ωB97M-V_kJ_per_mol": -52.0, "centre": "Si2", "centre's_charge": 2.0, "centre's_neighbours": [{"atoms": "Si2–O5", "group": "OH(Si), which leaves", "length_ang": 3.613, "bond_order": 0, "charge": -0.91, "hydrogen_bonds_accepted": 1}, {"atoms": "Si2–O1", "group": "OH", "length_ang": 1.614, "bond_order": 0.8, "charge": -0.93, "hydrogen_bonds_accepted": 0}, {"atoms": "Si2–O3", "group": "OH", "length_ang": 1.617, "bond_order": 0.78, "charge": -0.93, "hydrogen_bonds_accepted": 1}, {"atoms": "Si2–F4", "group": "F", "length_ang": 1.604, "bond_order": 0.63, "charge": -0.59, "hydrogen_bonds_accepted": 0}, {"atoms": "Si2–O11", "group": "O(P)", "length_ang": 1.635, "bond_order": 0.7, "charge": -0.99, "hydrogen_bonds_accepted": 0}]}], "barrier": {"at_25_C_kJ_per_mol": {"ωB97M-V": 44.4, "PBE0-D3(BJ)": 47.5, "r²SCAN-D4": 44.0, "LC-ωPBE-D3(BJ)": 46.3, "ωB97M-V in C-PCM": 40.4}, "range_over_the_methods_kJ_per_mol": 7.1, "that_range_as_percent_of_ωB97M-V's_barrier": 16, "by_ωB97M-V_it_runs": "from the separate reactants to saddle 3", "its_parts_by_ωB97M-V_kJ_per_mol": {"energy_in_a_vacuum": -117.9, "the_continuum": 94.0, "zero_point_energy": 10.5, "thermal_enthalpy": -2.9, "minus_T_times_entropy": 60.8}, "the_same_rise_by_the_structures'_B3LYP-D4_kJ_per_mol": 43.2}, "rates": [{"celsius": 25, "barrier_by_ωB97M-V_kJ_per_mol": 44.4, "log10_of_the_rate_per_second_with_1_mol_per_L_of_etchant": {"ωB97M-V": 5.0, "PBE0-D3(BJ)": 4.5, "r²SCAN-D4": 5.1, "LC-ωPBE-D3(BJ)": 4.7, "ωB97M-V in C-PCM": 5.7}, "log10_of_the_dilute_rate_constant_from_the_separate_reactants_by_ωB97M-V_L_per_mol_s": 5.0}, {"celsius": 80, "barrier_by_ωB97M-V_kJ_per_mol": 55.6, "log10_of_the_rate_per_second_with_1_mol_per_L_of_etchant": {"ωB97M-V": 4.6, "PBE0-D3(BJ)": 4.5, "r²SCAN-D4": 5.2, "LC-ωPBE-D3(BJ)": 4.4, "ωB97M-V in C-PCM": 5.2}}, {"celsius": 160, "barrier_by_ωB97M-V_kJ_per_mol": 71.7, "log10_of_the_rate_per_second_with_1_mol_per_L_of_etchant": {"ωB97M-V": 4.3, "PBE0-D3(BJ)": 4.2, "r²SCAN-D4": 4.7, "LC-ωPBE-D3(BJ)": 4.1, "ωB97M-V in C-PCM": 4.8}}], "net_reaction": {"about": "That bond's reaction with the neutral reagent, between separate molecules in the continuum with no explicit water, each at 1 mol/L but for water, which is pure. Against eight measured equilibria, ωB97M-V's net reactions are 28 kJ/mol (109%) too favourable for the four in which HF replaces a borate's OH, and 6 (47%) off on average for the rest.", "smiles": "O=P(O)(O)O + O[Si](O)(F)O[SiH3] >> O=P(O)(O)O[Si](O)(O)F + O[SiH3]", "free_energy_at_25_C_kJ_per_mol": {"ωB97M-V": 17.0, "PBE0-D3(BJ)": 16.9, "r²SCAN-D4": 16.9, "LC-ωPBE-D3(BJ)": 16.7, "CCSD(T)": 17.7, "ωB97M-V in C-PCM": 18.8}, "energy_without_thermal_terms_by_ωB97M-V_kJ_per_mol": 13.4}, "other_saddles_or_held_points": {"about": "These are the structures' own B3LYP-D4 energies, with no thermal terms, above the reactants' complex. None is on the paths above.", "list": [{"between": ["the products' complex", "intermediate 1"], "is_a_saddle": true, "energy_kJ_per_mol": 55.7, "changing_bonds_ang": ["Si–O 1.94", "O–H 1.16", "O–H 1.26"]}]}, "starts_in_the_search": 10293, "series": ["Si–OSiH₃, with OH or F on the centre, in which what changes is the number of F groups on the centre", "Si(OH)₂F–OSiH₃ with each etchant"], "structures_ang": {"the separate cluster": ["O -0.941 -0.602 2.108", "Si -0.196 0.343 1.020", "O 1.367 0.497 1.417", "F -0.907 1.789 1.046", "O -0.298 -0.211 -0.478", "Si 0.208 -0.415 -2.037", "H -1.900 -0.738 2.070", "H 1.624 0.772 2.311", "H -0.472 0.583 -2.893", "H -0.159 -1.785 -2.459", "H 1.676 -0.231 -2.105"], "the reactants' complex": ["O 0.952 0.902 2.153", "Si 1.126 2.053 1.033", "O -0.222 2.448 0.227", "F 1.522 3.381 1.852", "O 2.343 1.741 0.011", "Si 3.591 0.738 -0.387", "O 1.265 -3.140 0.396", "P 0.265 -2.065 0.135", "O 0.893 -1.072 -0.954", "O -0.222 -1.253 1.323", "O -1.007 -2.730 -0.580", "O -0.906 0.768 -1.740", "O -2.671 -0.171 1.590", "O -2.919 -0.858 -0.981", "H 0.524 0.036 1.859", "H -0.519 1.870 -0.525", "H 4.857 1.483 -0.182", "H 3.589 -0.467 0.473", "H 3.473 0.364 -1.812", "H 0.266 -0.378 -1.294", "H -3.170 -0.682 2.245", "H -1.742 0.256 -1.598", "H -0.916 1.075 -2.659", "H -3.043 -0.584 -0.032", "H -1.773 -0.594 1.555", "H -3.800 -1.023 -1.351", "H -1.756 -2.099 -0.761"], "saddle 1": ["O -2.025 0.924 -1.007", "Si -1.004 0.242 -2.122", "O -1.073 -1.362 -2.379", "F -1.807 0.717 -3.481", "O 0.406 1.012 -2.392", "Si 1.975 0.973 -1.874", "O 0.083 -0.283 -0.140", "P 0.312 -1.644 0.502", "O -0.659 -1.765 1.761", "O 1.753 -1.732 1.152", "O 0.147 -2.791 -0.454", "O 0.177 1.749 1.640", "O 2.211 0.308 2.749", "O -2.829 -0.352 1.297", "H -2.773 1.405 -1.395", "H -0.631 -1.975 -1.736", "H 2.750 1.695 -2.914", "H 2.492 -0.410 -1.783", "H 2.153 1.684 -0.590", "H -1.526 -1.268 1.625", "H 1.959 -0.980 1.795", "H 0.089 1.065 0.926", "H 0.497 2.544 1.188", "H 1.493 0.920 2.439", "H 1.995 0.107 3.672", "H -2.571 0.111 0.464", "H -3.595 -0.896 1.058"], "intermediate 1": ["O -1.981 0.970 -0.874", "Si -0.909 0.201 -1.919", "O -1.148 -1.355 -2.430", "F -1.745 0.805 -3.274", "O 0.480 0.999 -2.355", "Si 2.066 0.935 -1.924", "O -0.034 -0.362 -0.347", "P 0.229 -1.693 0.395", "O -0.625 -1.651 1.722", "O 1.721 -1.714 0.891", "O -0.035 -2.894 -0.452", "O -2.659 -0.066 1.520", "O 2.326 0.280 2.449", "O 0.242 1.762 1.506", "H -2.678 1.458 -1.338", "H -0.786 -2.059 -1.848", "H 2.810 1.737 -2.926", "H 2.580 -0.455 -1.953", "H 2.305 1.520 -0.585", "H -1.458 -1.066 1.671", "H 1.981 -0.960 1.523", "H -2.473 0.340 0.632", "H -3.502 -0.534 1.421", "H 1.580 0.895 2.225", "H 2.205 0.057 3.385", "H 0.050 1.096 0.811", "H -0.541 1.752 2.076"], "saddle 2": ["O -2.697 -0.037 1.650", "Si -1.748 -0.520 0.374", "O -1.496 0.410 -0.974", "F -3.014 -1.353 -0.371", "O -0.348 0.361 1.271", "Si -0.387 1.632 2.351", "O 1.472 -1.107 0.762", "P 0.669 -2.394 0.446", "O 0.917 -3.558 1.331", "O 0.949 -2.813 -1.054", "O -0.851 -1.948 0.484", "O 2.338 0.545 -1.250", "O 0.404 -0.838 -2.698", "O 0.344 2.421 -0.959", "H -3.631 -0.280 1.568", "H -0.855 1.161 -0.898", "H -1.316 2.674 1.866", "H 0.995 2.163 2.415", "H -0.794 1.171 3.698", "H 0.622 -0.235 1.086", "H 0.740 -2.092 -1.735", "H 2.187 -0.089 -0.509", "H 3.297 0.650 -1.334", "H -0.372 -0.433 -2.253", "H 1.154 -0.273 -2.408", "H 1.146 1.859 -1.075", "H 0.272 2.925 -1.784"], "intermediate 2": ["O -2.674 -0.038 1.631", "Si -1.755 -0.548 0.350", "O -1.475 0.398 -0.972", "F -3.008 -1.378 -0.392", "O -0.319 0.397 1.296", "Si -0.391 1.665 2.393", "O 1.533 -1.144 0.719", "P 0.696 -2.394 0.434", "O 0.914 -3.574 1.311", "O 0.906 -2.841 -1.076", "O -0.830 -1.932 0.506", "O 2.324 0.533 -1.252", "O 0.406 -0.840 -2.728", "O 0.344 2.410 -0.954", "H -3.613 -0.267 1.568", "H -0.837 1.153 -0.892", "H -1.331 2.681 1.882", "H 0.982 2.212 2.477", "H -0.816 1.178 3.723", "H 0.575 -0.115 1.126", "H 0.720 -2.116 -1.753", "H 2.161 -0.111 -0.516", "H 3.284 0.636 -1.325", "H -0.369 -0.435 -2.281", "H 1.157 -0.284 -2.425", "H 1.146 1.846 -1.071", "H 0.269 2.910 -1.780"], "saddle 3": ["O -2.467 -0.262 1.667", "Si -1.588 -0.741 0.369", "O -1.410 0.218 -0.936", "F -2.653 -1.803 -0.295", "O -0.156 0.739 1.350", "Si -0.388 1.561 2.776", "O 1.851 -0.648 0.575", "P 1.206 -2.019 0.469", "O 1.674 -3.084 1.396", "O 1.339 -2.568 -1.021", "O -0.373 -1.810 0.672", "O 2.195 0.853 -1.691", "O 0.281 -0.920 -2.842", "O 0.020 2.454 -1.253", "H -3.353 -0.651 1.738", "H -0.900 1.074 -0.900", "H -1.539 2.472 2.601", "H 0.838 2.351 3.051", "H -0.629 0.642 3.913", "H 0.749 0.351 1.124", "H 0.977 -1.969 -1.736", "H 2.146 0.314 -0.863", "H 1.714 0.300 -2.336", "H -0.107 -1.314 -3.639", "H -0.464 -0.526 -2.335", "H 0.156 3.003 -0.466", "H 0.882 1.982 -1.390"], "the products' complex": ["O -2.018 -0.384 1.582", "Si -1.944 -1.312 0.263", "O -2.011 -0.495 -1.131", "F -3.235 -2.263 0.306", "O 0.371 0.565 2.306", "Si 0.779 2.169 2.398", "O 1.404 -0.946 0.468", "P 0.931 -2.361 0.194", "O 1.449 -3.453 1.061", "O 1.207 -2.736 -1.324", "O -0.683 -2.352 0.292", "O 1.345 1.039 -1.333", "O 0.172 -0.924 -2.935", "O -1.193 1.980 -1.212", "H -1.178 0.019 1.934", "H -1.772 0.487 -1.131", "H -0.013 2.975 1.434", "H 2.223 2.349 2.109", "H 0.469 2.624 3.773", "H 0.846 -0.021 1.634", "H 0.843 -2.068 -1.989", "H 2.185 1.519 -1.355", "H 1.443 0.322 -0.651", "H -0.701 -0.852 -2.495", "H 0.658 -0.142 -2.592", "H -0.222 1.781 -1.209", "H -1.354 2.480 -0.397"]}, "run_times": ["search by a learned potential (OrbMol-v2) plus a model of solvation (27 atoms): 705 s on 32 vCPUs (AMD EPYC).", "convergence of saddles, with the descents to their ends, by B3LYP-D4 in C-PCM water, in PySCF, 4 runs (27 atoms): 658 to 889 s each on 16 vCPUs (AMD EPYC, Intel Xeon).", "relaxation of the lowest candidates by B3LYP-D4 in C-PCM water, in PySCF, 4 runs (27 atoms): 421 to 547 s each on 16 vCPUs (AMD EPYC, Intel Xeon).", "vibrations by B3LYP-D4 in C-PCM water, in PySCF, 7 runs (27 atoms): 591 to 1,158 s each on 32 vCPUs (AMD EPYC, Intel Xeon).", "search by a learned potential (OrbMol-v2) plus a model of solvation, 3 runs (11 to 16 atoms): 97 to 438 s each on 16 vCPUs (AMD EPYC, Intel Xeon).", "relaxation of the lowest candidates by B3LYP-D4 in C-PCM water, in PySCF, 5 runs (6 to 16 atoms): 17 to 359 s each on 4 vCPUs (AMD EPYC).", "vibrations by B3LYP-D4 in C-PCM water, in PySCF, 3 runs (6 to 11 atoms): 21 to 245 s each on 4 vCPUs (AMD EPYC).", "vibrations by B3LYP-D4 in C-PCM water, in PySCF, 2 runs (13 to 16 atoms): 157 to 207 s each on 16 vCPUs (AMD EPYC, Intel Xeon).", "search by a learned potential (OrbMol-v2) plus a model of solvation, 2 runs (6 to 8 atoms): 18 to 161 s each on 4 vCPUs (AMD EPYC).", "def2-TZVPD single points in PySCF, in four functionals in SMD water, and in ωB97M-V also in C-PCM and a vacuum, 7 runs (27 atoms): 577 to 784 s each on 8 vCPUs (AMD EPYC).", "def2-TZVPD single points in PySCF, in four functionals in SMD water, and in ωB97M-V also in C-PCM and a vacuum, 5 runs (6 to 16 atoms): 39 to 300 s each on 4 vCPUs (AMD EPYC)."]}